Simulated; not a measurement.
{"formula": "YRhGe2", "space_group": "Immm", "property": "orbital make-up of the electronic states", "method": {"name": "r²SCAN, with Löwdin's projections of the states", "program": "our DFT code", "known_error": "In our tests on 61 crystals, our DFT code and VASP agreed within 0.05 eV on a centre and 1 point on a share nine times in ten, but another choice of orbitals often changes a share by 10 to 60% of itself, and typically moves a centre by 0.1 eV, or by 0.3 for an early metal's d and 0.7 for a metal's p."}, "notes": ["Our DFT code projects the states on free atoms' orbitals, made orthogonal by Löwdin's method, and our own script averages over energy, so counts and shares are approximate.", "A shell's centre is the mean energy of the middle 80% of its filled states, over all its element's atoms, and its marks are the means around their 10% and 90% points. Its count includes its share of the bonds, so a formally empty shell has one too.", "Energies are from the Fermi level, and states are counted down to −12 eV, or −17 for Y 4d, Ge 4s and Ge 4p. A shell may have gaps between its marks, so its centre is a mean and needn't be a level. Weight in a distant band can pull a mark far out, and the centre too.", "Densities of states are of both spins, and are converged to about 5%, except beside narrow peaks and in dips. Those at the Fermi level are averaged over about 0.1 eV, so beside a steep edge they take in its tail.", "The rest of the states lies in shells that aren't named, such as most elements' outer s, or in no orbital, as between the atoms. Most metals' empty p shells aren't projected on, so their neighbours' counts and shares take in part of that weight.", "The d shell of Y is wide enough to take in part of the neighbours' states, so its weight in the filled states and at the Fermi level can be too high."], "caution": "The crystal's structure or ground state is in some doubt; see the notes after the results.", "structure": {"cell": {"a": 4.271, "b": 8.854, "c": 15.916}, "sites": [["Y", "4g", 0, 0.2364, 0], ["Y", "4i", 0, 0, 0.206], ["Rh", "8l", 0, 0.2481, 0.3534], ["Ge", "4i", 0, 0, 0.4214], ["Ge", "4j", 0.5, 0, 0.0773], ["Ge", "8l", 0, 0.3464, 0.1983]], "relaxed_in": "r²SCAN", "starting_structure": "a calculated one from the Open Quantum Materials Database"}, "values": {"filled_shells": {"Y 4d": {"electrons_per_atom": 2.1, "centre_eV": -2.68, "lower_mark_eV": -8.3, "upper_mark_eV": -0.5}, "Rh 4d": {"electrons_per_atom": 8.4, "centre_eV": -2.93, "lower_mark_eV": -4.9, "upper_mark_eV": -1.3}, "Ge 4s": {"electrons_per_atom": 1.4, "centre_eV": -8.89, "lower_mark_eV": -10.8, "upper_mark_eV": -4.2}, "Ge 4p": {"electrons_per_atom": 2.8, "centre_eV": -3.2, "lower_mark_eV": -6.6, "upper_mark_eV": -0.8}}, "states_at_the_fermi_level_per_eV_per_atom": 0.25, "mean_states_per_eV_per_atom_in_ranges_from_the_fermi_level": {"−1.5 to 0 eV": 0.56, "−0.3 to 0 eV": 0.3, "0 to 0.3 eV": 0.3, "0 to 1.5 eV": 0.3}, "shares_at_the_fermi_level_percent": {"Ge 4p": 33, "Y 4d": 32, "Rh 4d": 26, "Ge 4s": 4, "the rest": 5}, "states_at_the_fermi_level_per_eV_per_atom_of_its_element": {"Y 4d": 0.32, "Rh 4d": 0.26, "Ge 4s": 0.021, "Ge 4p": 0.17}}, "ground_state": {"method": "r²SCAN", "program": "our DFT code", "energy_above_hull_meV_per_atom": 0, "magnetic_order": "none"}, "notes_on_the_results": {"notes": ["Within 1.5 eV of the Fermi level the density of states, per eV and atom and averaged over about 0.1 eV, is highest (0.75) at −0.70 eV. Within 1.5 eV of the Fermi level it is lowest (0.25) at +1.20 eV.", "The remaining notes are on the crystal's structure and ground state.", "Learned potentials relaxed some other structures of this formula and put them higher, and DFT didn't calculate them, so one may still be lower."]}, "run_times": {"this_property": ["Our DFT code, r²SCAN single point with density of states (16 atoms, 9×9×9 k-mesh, 16×16×16 k-mesh for the density of states): 2.2 min on 16 vCPUs (AMD EPYC)."]}}